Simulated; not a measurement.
{"formula": "KMoO(PO4)Cl", "space_group": "P4/nmm", "property": "effective masses", "method": {"name": "r²SCAN+U without spin–orbit coupling or phonons, as the bare bands' conductivity masses, averaged over each edge's carriers at 300 K", "program": "The DFT code and BoltzTraP2 26.3.1"}, "notes": ["A carrier's mass is the harmonic mean over directions.", "The distance to the next band is the least at one k-point, among the states within 0.1 eV of the edge.", "The masses are averaged over magnetic domains.", "The moments are held in their order, which a real crystal may have lost at 300 K. Another order, even of nearly the same energy, can halve or double a heavy mass.", "Values are capped at 50 mₑ. A heavier mass is only rough, and the interpolation's noise can make it far too light.", "These masses can depend strongly on the U, and with the same U two codes differed by a quarter in one of our tests. Real carriers in such a crystal may hop as small polarons, which are left out.", "The remaining notes are on the crystal's structure and ground state.", "The gap in r²SCAN+U may be too narrow, but a U on Mo or W can also open a gap in a crystal that is really a metal.", "r²SCAN+U can choose the wrong magnetic order, or give one to a crystal that really has none.", "A U can give moments to a compound with one d electron that really has none, as it does the metal SrVO₃, and VO₂, whose ions really pair."], "caution": "Some of these results are doubtful; see the notes after them.", "values": {"electron_mass_mₑ": 10, "electron_masses_by_direction_mₑ": {"in the ab plane": 7.0, "along c": "over 50"}, "electron_density_of_states_mass_mₑ": 10, "effective_density_of_conduction_states_at_300_K_per_cm3": 8.2e+20, "distance_to_the_next_conduction_band_of_its_spin_eV": 0.0, "hole_mass_mₑ": 6.7, "hole_masses_by_direction_mₑ": {"in the ab plane": 4.5, "along c": "over 50"}, "hole_density_of_states_mass_mₑ": 7.8, "effective_density_of_valence_states_at_300_K_per_cm3": 5.5e+20, "distance_to_the_next_valence_band_of_its_spin_eV": 0.09}, "structure": {"origin_choice": 2, "cell": {"a": 6.464, "c": 7.342}, "sites": [["K", "2a", 0.75, 0.25, 0], ["Mo", "2c", 0.25, 0.25, 0.4073], ["P", "2b", 0.75, 0.25, 0.5], ["O", "2c", 0.25, 0.25, 0.6332], ["O", "8i", 0.25, 0.5625, 0.3716], ["Cl", "2c", 0.25, 0.25, 0.0518]], "relaxed_in": "r²SCAN+U (U = 2.7 eV on Mo)", "starting_structure": "a calculated one from the Materials Project"}, "ground_state": {"method": "r²SCAN+U", "program": "dft", "energy_above_hull_meV_per_atom": 0, "magnetic_order": "antiferromagnetic"}, "notes_on_the_results": {"notes": ["Electrons: 7.01 mₑ in the ab plane and 65 along c, with a harmonic mean of 9.97. Their density-of-states mass, with all bands and valleys, is 10.2 mₑ. At the edge's own wavevector, the next band of its spin lies 0.10 eV higher. Among the states within 0.1 eV of the edge, that vertical distance falls to zero.", "Holes: 4.47 mₑ in the ab plane and 2500 along c, with a harmonic mean of 6.69. Their density-of-states mass, with all bands and valleys, is 7.79 mₑ. At the edge's own wavevector, the next band of its spin lies 0.33 eV lower. Among the states within 0.1 eV of the edge, that vertical distance falls to about 0.09 eV.", "The magnetic cell is twice as large as the crystal's primitive cell. That folds the bands, so the next band can be the same one, brought from another wavevector."], "on_the_method": {"known_error": "We have no test on magnets or on bands as narrow as its electrons' and holes', whose masses depend strongly on the functional and the U, and whose real carriers often hop as small polarons."}}, "run_times": {"this_property": ["r²SCAN+U single point with band energies, 6 runs (36 atoms, 4×4×4 k-mesh, spin-polarised): from 23 s (bands at 2 k-points) to 2.1 min (bands at 320 k-points) on 16 vCPUs (AMD EPYC), summing to 8.0 min.", "BoltzTraP2, band interpolation and Boltzmann transport (36 atoms, 12 bands, 320 irreducible k-points): 5 s on 4 vCPUs (Intel Xeon).", "Together these used 2.1 vCPU-hours."]}}